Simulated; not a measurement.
{"formula": "Sc2TiIr3", "space_group": "Cmmm", "property": "orbital make-up of the electronic states", "method": {"name": "r²SCAN, with Löwdin's projections of the states", "program": "our DFT code", "known_error": "In our tests on 61 crystals, our DFT code and VASP agreed within 0.05 eV on a centre and 1 point on a share nine times in ten, but another choice of orbitals often changes a share by 10 to 60% of itself, and typically moves a centre by 0.1 eV, or by 0.3 for an early metal's d and 0.7 for a metal's p."}, "notes": ["Our DFT code projects the states on free atoms' orbitals, made orthogonal by Löwdin's method, and our own script averages over energy, so counts and shares are approximate.", "A shell's centre is the mean energy of the middle 80% of its filled states, over all its element's atoms, and its marks are the means around their 10% and 90% points. Its count includes its share of the bonds, so a formally empty shell has one too.", "Energies are from the Fermi level, and states are counted down to −12 eV, or −17 for Sc 3d and Ti 3d. A shell may have gaps between its marks, so its centre is a mean and needn't be a level. Weight in a distant band can pull a mark far out, and the centre too.", "Densities of states are of both spins, and are converged to about 5%, except beside narrow peaks and in dips. Those at the Fermi level are averaged over about 0.1 eV, so beside a steep edge they take in its tail.", "The rest of the states lies in shells that aren't named, such as most elements' outer s, or in no orbital, as between the atoms. Most metals' empty p shells aren't projected on, so their neighbours' counts and shares take in part of that weight.", "The d shell of Sc is wide enough to take in part of the neighbours' states, so its weight in the filled states and at the Fermi level can be too high.", "These states are calculated without spin–orbit coupling, which would split Ir 5d."], "values": {"filled_shells": {"Sc 3d": {"electrons_per_atom": 1.9, "centre_eV": -3.19, "lower_mark_eV": -5.3, "upper_mark_eV": -1.1}, "Ti 3d": {"electrons_per_atom": 2.8, "centre_eV": -3.32, "lower_mark_eV": -5.3, "upper_mark_eV": -1.0}, "Ir 5d": {"electrons_per_atom": 8.0, "centre_eV": -3.42, "lower_mark_eV": -5.0, "upper_mark_eV": -1.8}}, "states_at_the_fermi_level_per_eV_per_atom": 0.58, "mean_states_per_eV_per_atom_in_ranges_from_the_fermi_level": {"−1.5 to 0 eV": 0.33, "−0.3 to 0 eV": 0.55, "0 to 0.3 eV": 0.63, "0 to 1.5 eV": 1.11}, "shares_at_the_fermi_level_percent": {"Ir 5d": 46, "Ti 3d": 19, "Sc 3d": 17, "the rest": 18}, "states_at_the_fermi_level_per_eV_per_atom_of_its_element": {"Sc 3d": 0.3, "Ti 3d": 0.65, "Ir 5d": 0.54}}, "structure": {"cell": {"a": 4.575, "b": 13.762, "c": 3.07}, "sites": [["Sc", "4i", 0, 0.3319, 0], ["Ti", "2a", 0, 0, 0], ["Ir", "2c", 0.5, 0, 0.5], ["Ir", "4j", 0, 0.1549, 0.5]], "relaxed_in": "r²SCAN", "starting_structure": "a calculated one from the Alexandria database"}, "ground_state": {"method": "r²SCAN", "program": "our DFT code", "energy_above_hull_meV_per_atom": 38, "magnetic_order": "none"}, "notes_on_the_results": {"notes": ["Within 1.5 eV of the Fermi level the density of states, per eV and atom and averaged over about 0.1 eV, is highest (1.53) at +1.10 eV. Within 1.5 eV of the Fermi level it is lowest (0.14) at −0.55 eV.", "The remaining notes are on the crystal's structure and ground state.", "Another structure of this formula, one built by analogy with a form of Sc₂HfIr₃, in space group P4/mmm, lies 21 meV per atom below the crystal."]}, "run_times": {"this_property": ["Our DFT code, r²SCAN single point with density of states (6 atoms, 768 k-points, 4,725-point k-mesh for the density of states): 36 s on 16 vCPUs (Intel Xeon)."]}}